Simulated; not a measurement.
{"formula": "YCu3Co4O12", "space_group": "Im-3", "property": "phonon spectrum", "method": {"name": "harmonic phonons by finite displacements in r²SCAN+U", "program": "The DFT code for the forces and phonopy 4.13 for the interpolation, with our own scripts for the force constants and sums", "known_error": "In our tests of r²SCAN on insulators without moments, the highest optical frequency at Γ, without any longitudinal shift, was typically 1.3% from the measured one (91 crystals) and the entropy at 298 K 1.2% (62), with nine in ten within about 6 and 4%, but one soft polar mode was 30% too low."}, "notes": ["The force constants are from frozen waves at 5 distinct wavevectors, on a superlattice that is at least 12 Å across.", "Its magnetic state has less symmetry than its space group, as has any distortion that comes with it, which can split modes, and where it makes two kinds of one named point, the softer is listed.", "The LO–TO splitting is from Born charges and ε∞ found by perturbation theory with r²SCAN+U.", "The optical frequencies at Γ are without the shift of the longitudinal modes.", "The sums over the modes are given whether or not the crystal survives to each temperature, and leave out anharmonicity and thermal expansion.", "An instability between the calculated wavevectors could be missed, as could a weak one to a uniform strain.", "The Debye temperature is that of a Debye spectrum with the same mean frequency, and can lie far from the usual one, which rests on the sound waves.", "The dispersion's lines are in the reciprocal axes of the conventional cell, and run from Γ up to the wave that doubles the primitive cell. A point with * is interpolated, which is least sure for the lowest branches, and can make a real mode imaginary. At ζ = 0 the longitudinal modes have their shift for that direction.", "The remaining notes are on the crystal's structure and ground state.", "r²SCAN binds monovalent Cu in oxides too weakly against divalent Cu and the metal, by about 0.1 eV for each Cu atom in our test against measurement. So it makes Cu₂O unstable against CuO and Cu, though the real one is stable.", "In a compound of low-spin Fe, Co or Ni without moments, the gap in r²SCAN+U can be too wide as well as too narrow."], "caution": "The crystal's structure or ground state is in some doubt; see the notes after the results.", "structure": {"cell": {"a": 7.091}, "sites": [["Y", "2a", 0, 0, 0], ["Cu", "6b", 0, 0.5, 0.5], ["Co", "8c", 0.25, 0.25, 0.25], ["O", "24g", 0, 0.1727, 0.3053]], "relaxed_in": "r²SCAN+U (U = 2.3 eV on Co)", "starting_structure": "a calculated one from the Materials Project"}, "values": {"has_imaginary_modes": false, "highest_frequency_cm-1": 708, "optical_frequencies_at_gamma_cm-1": [162, 162, 162, 185, 185, 185, 218, 218, 218, 232, 232, 233, 257, 257, 263, 294, 294, 294, 326, 326, 326, 354, 354, 364, 364, 364, 382, 382, 382, 436, 436, 436, 474, 564, 564, 564, 588, 610, 610, 610, 620, 620, 630, 630, 630, 632, 652, 652, 663, 663, 663, 686, 686, 686, 700, 700, 700], "highest_longitudinal_frequency_at_gamma_cm-1": 708, "frequencies_at_zone_boundary_cm-1": {"N": [123, 128, 150, 158, 174, 182, 185, 191, 200, 203, 204, 209, 214, 218, 231, 274, 281, 283, 286, 289, 299, 314, 314, 320, 327, 335, 365, 366, 370, 380, 394, 400, 412, 414, 416, 474, 574, 577, 587, 593, 604, 609, 617, 618, 624, 625, 625, 638, 644, 651, 656, 657, 657, 672, 682, 689, 694, 696, 698, 699], "H": [158, 158, 158, 179, 179, 179, 205, 205, 205, 216, 216, 216, 221, 221, 221, 226, 226, 226, 285, 285, 285, 317, 317, 317, 329, 334, 334, 375, 375, 375, 407, 407, 407, 416, 416, 478, 579, 579, 579, 591, 591, 591, 616, 616, 616, 631, 631, 631, 636, 636, 656, 671, 671, 671, 684, 684, 690, 690, 690, 693]}, "dispersion_cm-1": {"(ζ, 0, 0)": {"ζ = 0": [0, 0, 0, 162, 162, 174, 185, 185, 187, 218, 218, 218, 232, 232, 233, 257, 257, 263, 294, 294, 296, 326, 326, 331, 354, 354, 364, 364, 365, 382, 382, 384, 436, 436, 449, 474, 564, 564, 564, 588, 610, 610, 610, 620, 620, 630, 630, 632, 652, 652, 659, 663, 663, 663, 686, 686, 692, 700, 700, 708], "ζ = 1/2*": [99, 100, 163, 168, 171, 184, 191, 191, 196, 198, 204, 205, 213, 228, 232, 240, 270, 277, 287, 293, 309, 309, 314, 322, 340, 354, 357, 363, 369, 371, 388, 397, 418, 422, 424, 476, 580, 584, 584, 592, 599, 600, 605, 613, 614, 619, 630, 638, 647, 651, 654, 662, 677, 680, 681, 684, 687, 689, 695, 702], "ζ = 1": [158, 158, 158, 179, 179, 179, 205, 205, 205, 216, 216, 216, 221, 221, 221, 226, 226, 226, 285, 285, 285, 317, 317, 317, 329, 334, 334, 375, 375, 375, 407, 407, 407, 416, 416, 478, 579, 579, 579, 591, 591, 591, 616, 616, 616, 631, 631, 631, 636, 636, 656, 671, 671, 671, 684, 684, 690, 690, 690, 693]}, "(ζ, ζ, 0)": {"ζ = 0": [0, 0, 0, 162, 162, 174, 185, 185, 187, 218, 218, 218, 232, 232, 233, 257, 257, 263, 294, 294, 296, 326, 326, 331, 354, 354, 364, 364, 365, 382, 382, 384, 436, 436, 449, 474, 564, 564, 564, 588, 610, 610, 610, 620, 620, 630, 630, 632, 652, 652, 659, 663, 663, 663, 686, 686, 692, 700, 700, 708], "ζ = 1/4*": [72, 78, 129, 162, 164, 179, 186, 188, 193, 205, 206, 211, 217, 224, 225, 264, 268, 287, 287, 296, 304, 316, 320, 322, 349, 352, 363, 368, 373, 374, 382, 383, 425, 427, 431, 476, 571, 574, 574, 594, 598, 610, 612, 618, 624, 626, 626, 634, 653, 654, 658, 661, 666, 666, 684, 687, 690, 697, 697, 702], "ζ = 1/2": [123, 128, 150, 158, 174, 182, 185, 191, 200, 203, 204, 209, 214, 218, 231, 274, 281, 283, 286, 289, 299, 314, 314, 320, 327, 335, 365, 366, 370, 380, 394, 400, 412, 414, 416, 474, 574, 577, 587, 593, 604, 609, 617, 618, 624, 625, 625, 638, 644, 651, 656, 657, 657, 672, 682, 689, 694, 696, 698, 699]}, "(ζ, ζ, ζ)": {"ζ = 0": [0, 0, 0, 162, 162, 174, 185, 185, 187, 218, 218, 218, 232, 232, 233, 257, 257, 263, 294, 294, 296, 326, 326, 331, 354, 354, 364, 364, 365, 382, 382, 384, 436, 436, 449, 474, 564, 564, 564, 588, 610, 610, 610, 620, 620, 630, 630, 632, 652, 652, 659, 663, 663, 663, 686, 686, 692, 700, 700, 708], "ζ = 1/2*": [148, 148, 148, 172, 172, 173, 173, 173, 202, 203, 203, 213, 213, 214, 250, 283, 284, 284, 294, 302, 302, 303, 315, 315, 341, 341, 341, 370, 370, 370, 403, 404, 404, 406, 406, 470, 579, 580, 580, 595, 595, 613, 624, 624, 624, 637, 637, 637, 645, 645, 645, 661, 662, 662, 689, 689, 689, 698, 698, 698], "ζ = 1": [158, 158, 158, 179, 179, 179, 205, 205, 205, 216, 216, 216, 221, 221, 221, 226, 226, 226, 285, 285, 285, 317, 317, 317, 329, 334, 334, 375, 375, 375, 407, 407, 407, 416, 416, 478, 579, 579, 579, 591, 591, 591, 616, 616, 616, 631, 631, 631, 636, 636, 656, 671, 671, 671, 684, 684, 690, 690, 690, 693]}}, "density_of_states": {"bin_width_cm-1": 40, "percent_of_modes": [0, 0, 1, 3, 10, 10, 4, 9, 7, 8, 6, 2, 0, 0, 8, 12, 10, 10]}, "mean_frequency_cm-1": 424, "mean_frequency_by_element_cm-1": {"Y": 173, "Cu": 288, "Co": 335, "O": 509}, "debye_temperature_of_the_mean_frequency_K": 813, "widest_gap_cm-1": 86, "branch_groups": [{"branches": 35, "range_cm-1": [0, 449], "kinetic_energy_percent": {"O": 39, "Co": 30, "Cu": 23}}, {"branches": 1, "range_cm-1": [470, 478], "kinetic_energy_percent": {"O": 82, "Co": 12}}, {"branches": 24, "range_cm-1": [564, 708], "kinetic_energy_percent": {"O": 90}}], "zero_point_energy_meV_per_atom": 78.9, "vibrational_free_energy_meV_per_atom": {"50 K": 79, "100 K": 78, "200 K": 73, "298 K": 61, "600 K": -9, "1000 K": -155}, "vibrational_entropy_J_per_K_mol_atoms": {"50 K": 0.3, "100 K": 2.4, "200 K": 8.5, "298 K": 14.6, "600 K": 28.9, "1000 K": 40.8}, "isochoric_heat_capacity_J_per_K_mol_atoms": {"50 K": 1.1, "100 K": 5.3, "200 K": 12.9, "298 K": 17.5, "600 K": 22.6, "1000 K": 24.0}, "isochoric_specific_heat_at_298_K_J_per_g_K": 0.495, "mean_on_site_force_constant_N_per_m": {"Y": 170, "Cu": 397, "Co": 447, "O": 273}, "rms_displacement_along_one_axis_at_298_K_Å": {"Y": 0.06, "Cu": 0.053, "Co": 0.047, "O": 0.066}, "rms_displacement_along_one_axis_at_0_K_Å": {"Y": 0.034, "Cu": 0.034, "Co": 0.032, "O": 0.05}}, "ground_state": {"method": "r²SCAN+U", "program": "dft", "energy_above_hull_meV_per_atom": 13, "magnetic_order": "none"}, "notes_on_the_results": {"notes": ["The zone's boundary is listed only where a wave doubles the cell. The softest mode there has 45% of its kinetic energy on Y, 24% on O, 19% on Co and 12% on Cu, and moves the atoms mostly across the wavevector. Y moves furthest.", "The remaining notes are on the crystal's structure and ground state.", "One compound that might be among its lowest competing phases, Cu₅Co₁₉O₃₂ (structure by analogy, space group R3m, with 56 atoms in its primitive cell), went uncalculated, so the energy above the hull may be too low."]}, "run_times": {"this_property": ["r²SCAN+U single point (20 atoms, 256 k-points): 43 s on 4 vCPUs (Intel Xeon).", "r²SCAN+U single point, 85 runs: from 16 s (20 atoms, 256 k-points) to 4.1 min (40 atoms, 128 k-points) on 16 vCPUs, summing to 82 min.", "r²SCAN+U DFPT permittivity and Born charges with their ground state (20 atoms, 108 k-points, further k-points of its own for the field's response): 48 s on 16 vCPUs (AMD EPYC).", "phonopy, phonon spectrum and thermal properties from given force constants (20 atoms): 5 s on 4 vCPUs (AMD EPYC).", "phonopy, phonon density of states from given force constants (20 atoms): 3 s on 4 vCPUs (AMD EPYC).", "phonopy, phonon dispersion from given force constants (20 atoms): 2 s on 4 vCPUs (AMD EPYC).", "Together these used 22 vCPU-hours."]}}